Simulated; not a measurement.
{"formula": "Ni2ZnIn2", "space_group": "P-3m1", "property": "relaxed structure and formation energy", "method": {"name": "r²SCAN", "program": "dft", "known_error": "On alloys and other crystals with few anions or none in our tests, it missed measured formation enthalpies by 0.05 eV per atom and volumes by 1.5% on average. Its competing phases and elements may have used any of our builds. Put on one zero, their energies agreed within 0.13 meV per atom in nine of ten, but about one magnetic run in fifty ended in another state."}, "notes": ["A learned potential took the relaxation's first steps, and DFT finished it. No distortion of lower symmetry was looked for, except any that an order of spins or orbitals brings, so the crystal may be unstable against one.", "The hull is built from a list of measured and predicted phases of these elements, in the same method. Most of those were relaxed by a learned potential and then loosely by DFT, which in a few left the potential's cell as it was.", "In our tests the cohesive energies of 22 transition metals missed by 0.4 eV per atom on average, and a compound carries its elements' errors in proportion.", "The states at the Fermi level are averaged over about 0.1 eV.", "The formation energy is relative to ferromagnetic fcc Ni, hcp Zn and tetragonal In.", "Our list of phases has no other structure of this formula, so none was compared."], "structure": {"cell": {"a": 4.177, "c": 5.326}, "sites": [["Ni", "2d", "1/3", "2/3", 0.1347], ["Zn", "1a", 0, 0, 0], ["In", "2d", "1/3", "2/3", 0.6539]], "relaxed_in": "r²SCAN", "before_relaxation": {"source": "a guess, made by putting other elements into a known structure and scaling its cell", "space_group": "P-3m1", "cell": {"a": 4.271, "c": 5.114}, "sites": [["Ni", "2d", "1/3", "2/3", 0.1468], ["Zn", "1a", 0, 0, 0], ["In", "2d", "1/3", "2/3", 0.6466]]}}, "values": {"formation_energy_eV_per_atom": -0.206, "energy_above_hull_meV_per_atom": 20, "cohesive_energy_eV_per_atom": 3.32, "band_gap_eV": 0.0, "states_at_fermi_level_per_eV_per_atom": 0.38, "unenhanced_sommerfeld_coefficient_mJ_per_K2_per_mol_of_atoms": 0.89, "density_g_per_cm3": 8.51, "volume_Å3_per_atom": 16.09, "magnetic_order": "none", "dimensions_of_bonding": 3, "is_polar": false, "nearest_neighbours_Å": {"Ni–Zn": 2.52, "Ni–In": 2.56}, "neighbours": {"Ni": "3 Zn at 2.52 Å, 5 In (1 at 2.56, 3 at 2.66 and 1 at 2.76 Å) and 3 Ni at 2.81 Å", "Zn": "6 Ni at 2.52 Å and 6 In at 3.04 Å", "In": "5 Ni (1 at 2.56, 3 at 2.66 and 1 at 2.76 Å), 3 In at 2.92 Å and 3 Zn at 3.04 Å"}, "lowest_mixture_of_other_formulas": [{"formula": "Ni2In3", "space_group": "P-3m1", "share_of_atoms": 0.667, "formation_energy_eV_per_atom": -0.223, "structure_is_from": "the Materials Project"}, {"formula": "NiZn", "space_group": "P4/mmm", "share_of_atoms": 0.209, "formation_energy_eV_per_atom": -0.254, "structure_is_from": "the Materials Project"}, {"formula": "Ni16Zn53", "space_group": "Cmce", "share_of_atoms": 0.124, "formation_energy_eV_per_atom": -0.201, "structure_is_from": "the Materials Project"}], "energy_above_that_mixture_meV_per_atom": 20}, "notes_on_the_results": {"notes": ["No lower state came from starting with parallel spins."]}, "run_times": {"relaxation_and_ground_state": ["The learned potential PET-OMat, first guess at the structure, which DFT may not use (5 atoms): 12 s on 4 vCPUs (AMD EPYC).", "r²SCAN single point, 5 runs (5 atoms): from 7 s (525 k-points, spin-polarised, light settings) to 13 s (144 k-points, spin-polarised) on 4 vCPUs (Intel Xeon), summing to 51 s.", "r²SCAN relaxation (5 atoms, 525 k-points, 6 steps): 23 s on 4 vCPUs (Intel Xeon).", "r²SCAN single point with band energies (5 atoms, 800 k-points, bands at 330 k-points): 23 s on 4 vCPUs (Intel Xeon).", "Together these used 7.3 vCPU-minutes."]}}